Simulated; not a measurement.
{"formula": "Fr2NaTiF6", "space_group": "C2/m", "property": "effective masses", "method": {"name": "r²SCAN+U without spin–orbit coupling or phonons, as the bare bands' conductivity masses, averaged over each edge's carriers at 300 K", "program": "The DFT code and BoltzTraP2 26.3.1"}, "notes": ["A carrier's mass is the harmonic mean over directions.", "The distance to the next band is the least at one k-point, among the states within 0.1 eV of the edge.", "A density-of-states mass is that of one band with both spins which would hold as many carriers.", "The moments are held in their order, which a real crystal may have lost at 300 K. Another order, even of nearly the same energy, can halve or double a heavy mass.", "Values are capped at 50 mₑ. A heavier mass is only rough, and the interpolation's noise can make it far too light.", "These masses can depend strongly on the U, and with the same U two codes differed by a quarter in one of our tests. Real carriers in such a crystal may hop as small polarons, which are left out.", "Coordinates of k are in the reciprocal axes of the conventional cell.", "The remaining notes are on the crystal's structure and ground state.", "Nearly all the compounds of Fr from which the hull is built are copies of like elements' compounds, so a missing competing phase is likelier than usual.", "In our tests on five chlorides and bromides, the gap in r²SCAN with a U was up to 1.5 eV too narrow. We have tested no fluoride, whose gap may be several eV too narrow.", "r²SCAN+U can choose the wrong magnetic order, or give one to a crystal that really has none.", "A U can give moments to a compound with one d electron that really has none, as it does the metal SrVO₃, and VO₂, whose ions really pair.", "With a U, an order of the d orbitals can distort a crystal far more than it really does."], "caution": "Some of these results are doubtful; see the notes after them.", "structure": {"cell": {"a": 11.121, "b": 6.385, "c": 10.922, "beta": 109.49}, "sites": [["Fr", "4i", 0.1274, 0, 0.3817], ["Fr", "4i", 0.281, 0, 0.8464], ["Na", "4i", 0.4031, 0, 0.2065], ["Ti", "2a", 0, 0, 0], ["Ti", "2d", 0, 0.5, 0.5], ["F", "4i", 0.1873, 0, 0.1084], ["F", "4i", 0.3972, 0, 0.6203], ["F", "8j", 0.0376, 0.2259, 0.8935], ["F", "8j", 0.1104, 0.2916, 0.6183]], "relaxed_in": "r²SCAN+U (U = 1.4 eV on Ti)", "starting_structure": "a guess, made by putting other elements into another crystal's structure, with its cell estimated from like compounds, by learned potentials and a fit to DFT's volumes"}, "values": {"electron_mass_mₑ": "over 50", "electron_masses_by_direction_mₑ": {"along b": 36, "at 2° from a": "over 50", "at 2° from the normal to the ab plane": "over 50"}, "electron_density_of_states_mass_mₑ": 14, "effective_density_of_conduction_states_at_300_K_per_cm3": 1.4e+21, "conduction_bottom_at": "zone-boundary point k = (1, 0, 0)", "distance_to_the_next_conduction_band_of_its_spin_eV": 0.0, "distance_to_the_conduction_bottom_of_the_other_spin_eV": 0.66, "hole_mass_mₑ": "over 50", "hole_masses_by_direction_mₑ": {"along a": "over 50", "along b": "over 50", "normal to the ab plane": "over 50"}, "hole_density_of_states_mass_mₑ": 16, "effective_density_of_valence_states_at_300_K_per_cm3": 1.6e+21, "valence_top_at": "zone-boundary point k = (1, 0, −0.5)", "distance_to_the_next_valence_band_of_its_spin_eV": 0.13, "distance_to_the_valence_top_of_the_other_spin_eV": "over 3"}, "ground_state": {"method": "r²SCAN+U", "program": "dft", "energy_above_hull_meV_per_atom": 0, "magnetic_order": "ferromagnetic", "kind_of_order_is_decided_in_this_method": false}, "notes_on_the_results": {"notes": ["Electrons, whose edge lies at the zone-boundary point k = (1, 0, 0): 36.5 mₑ along b, 160 at 2° from a and 920 at 2° from the normal to the ab plane, with a harmonic mean of 86. Their density-of-states mass, that of one band with both spins which would hold as many carriers as all their valleys do, is 14.4 mₑ. At the edge's own wavevector, the next band of its spin lies 0.07 eV higher. Among the states within 0.1 eV of the edge, that vertical distance falls to zero. The other spin's edge lies about 0.66 eV higher.", "The valence band comes within 0.02 eV of its top at the zone-boundary point k = (1, 0, 0) too.", "Holes, whose edge lies at the zone-boundary point k = (1, 0, −0.5): 170 mₑ along a, 400 along b and 17000 normal to the ab plane, with a harmonic mean of 350. Their band comes within 0.02 eV of that edge at the zone-boundary point k = (1, 0, 0), where the gap counts as direct. Their density-of-states mass, that of one band with both spins which would hold as many carriers as all their valleys do, is 16.0 mₑ. At the edge's own wavevector, the next band of its spin lies 0.13 eV lower. Among the states within 0.1 eV of the edge, that vertical distance is no smaller. The other spin's edge lies about 4.42 eV lower.", "The remaining notes are on the crystal's structure and ground state.", "The crystal's structure is within 0.1 Å of space group R-3m.", "The crystal's relaxation began in space group R-3m with 20 atoms in the primitive cell, and didn't keep that symmetry.", "The magnetic order is undecided, since the lowest states are too close to rank with confidence."], "on_the_method": {"known_error": "We have no test on magnets or on bands as narrow as its electrons' and holes', whose masses depend strongly on the functional and the U, and whose real carriers often hop as small polarons."}}, "run_times": {"this_property": ["r²SCAN+U single point with band energies, 4 runs (20 atoms, 96 k-points, spin-polarised): from 45 s (bands at 24 k-points) to 6.7 min (bands at 320 k-points) on 16 vCPUs (Intel Xeon), summing to 15 min.", "BoltzTraP2, band interpolation and Boltzmann transport (20 atoms, 6 bands, 50 irreducible k-points): 3 s on 4 vCPUs (Intel Xeon).", "Together these used 4.0 vCPU-hours."]}}